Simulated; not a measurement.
{"formula": "Ba2SrThSe7", "space_group": "Imm2", "property": "band gap", "method": {"name": "HSE06, without phonons or spin–orbit coupling, but for the values that name the coupling", "program": "dft", "known_error": "In our tests on 150 semiconductors to which it gave 1 to 4 eV, HSE06 missed the measured gap by 0.3 eV on average, and was up to about 1 eV too narrow in ionic ones."}, "notes": ["HSE06's band edges were sought on its k-mesh, at points where the ground state's bands lie at or near their edges, and where its own levels pointed to a narrower gap. So a place that symmetry doesn't fix is usually taken from those bands, and is only rough.", "The change that spin–orbit coupling makes to the gap is from HSE06 made self-consistent with it.", "Coordinates of k are in the reciprocal axes of the conventional cell."], "values": {"band_gap_eV": 1.53, "gap_type": "indirect, but nearly direct", "valence_top_at": "near k = (0.51, 0, 0)", "conduction_bottom_at": "zone-boundary point k = (0.5, 0.5, 0)", "least_direct_gap_eV": 1.55, "least_direct_gap_at": "near k = (0.51, 0, 0)", "band_gap_with_spin_orbit_eV": 1.49, "least_direct_gap_with_spin_orbit_eV": 1.5}, "structure": {"cell": {"a": 5.749, "b": 12.426, "c": 9.411}, "sites": [["Ba", "4d", 0, 0.2605, 0], ["Sr", "2a", 0, 0, 0.2893], ["Th", "2b", 0, 0.5, 0.3833], ["Se", "2a", 0, 0, 0.9492], ["Se", "4c", 0.2921, 0, 0.586], ["Se", "4d", 0, 0.2647, 0.3427], ["Se", "4d", 0, 0.4045, 0.6838]], "relaxed_in": "r²SCAN+rVV10", "starting_structure": "a calculated one, made by putting other elements into a structure from the Materials Project or the Crystallography Open Database and relaxing it with the learned potential PET-OMat"}, "ground_state": {"method": "r²SCAN+rVV10", "program": "dft", "energy_above_hull_meV_per_atom": 21, "band_gap_eV": 0.96, "band_gap_with_spin_orbit_eV": 0.92, "magnetic_order": "none"}, "notes_on_the_results": {"notes": ["At their nearest, the two edges' k-points lie 0.25 Å⁻¹ apart."]}, "run_times": {"this_property": ["HSE06 single point with band energies, 2 runs (11 atoms): 26 s (45 k-points, bands at 7 k-points) and 26 s (16 k-points, bands at 1 k-point) on 16 vCPUs.", "HSE06+SOC single point with band energies (11 atoms, 16 k-points, bands at 1 k-point): 1.7 min on 32 vCPUs (Intel Xeon).", "Together these used 67 vCPU-minutes."]}}